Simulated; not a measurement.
{"formula": "C2H6Cd", "space_group": "P2_1/c", "property": "effective masses", "method": {"name": "r²SCAN+rVV10 without spin–orbit coupling or phonons, as the bare bands' conductivity masses, averaged over each edge's carriers at 300 K", "program": "The DFT code and BoltzTraP2 26.3.1", "known_error": "We have no test on crystals of molecules, whose masses depend strongly on the functional, and whose real carriers often hop as small polarons."}, "notes": ["A carrier's mass is the harmonic mean over directions.", "The distance to the next band is the least at one k-point, among the states within 0.1 eV of the edge.", "Coordinates of k are in the reciprocal axes of the conventional cell.", "The remaining notes are on the crystal's structure and ground state.", "In a crystal of molecules, the gap in r²SCAN+rVV10 was typically 35 to 45% narrower than by G₀W₀ in our tests."], "caution": "Some of these results are doubtful; see the notes after them.", "values": {"electron_mass_mₑ": 1.7, "electron_masses_by_direction_mₑ": {"at 3° from c": 1.1, "along b": 1.6, "at 3° from the normal to the bc plane": 6.2}, "electron_density_of_states_mass_mₑ": 2.1, "effective_density_of_conduction_states_at_300_K_per_cm3": 7.4e+19, "conduction_bottom_at": "Γ", "distance_to_the_next_conduction_band_eV": 0.17, "hole_mass_mₑ": 1.7, "hole_masses_by_direction_mₑ": {"at 4° from [101]": 1.1, "along b": 1.5, "at 13° from [10−1]": 4.4}, "hole_density_of_states_mass_mₑ": 6.0, "effective_density_of_valence_states_at_300_K_per_cm3": 3.7e+20, "valence_top_at": "near k = (0.44, 0.17, −0.18)", "distance_to_the_next_valence_band_eV": 0.0}, "structure": {"cell": {"a": 6.894, "b": 7.399, "c": 7.932, "beta": 117.95}, "sites": [["Cd", "4e", 0.2448, 0.0932, 0.0145], ["C", "4e", 0.0483, 0.1945, 0.3338], ["C", "4e", 0.447, 0.6159, 0.6985], ["H", "4e", 0.0434, 0.7435, 0.3127], ["H", "4e", 0.0674, 0.6425, 0.12], ["H", "4e", 0.1567, 0.0841, 0.3396], ["H", "4e", 0.3931, 0.646, 0.8051], ["H", "4e", 0.3822, 0.0704, 0.7269], ["H", "4e", 0.4363, 0.74, 0.6198]], "relaxed_in": "r²SCAN+rVV10", "starting_structure": "a measured one from the Crystallography Open Database"}, "ground_state": {"method": "r²SCAN+rVV10", "program": "dft", "energy_above_hull_meV_per_atom": 193, "magnetic_order": "none"}, "notes_on_the_results": {"notes": ["HSE06 puts the conduction bottom near k = (0.33, 0, −0.04), so the electrons' masses may differ from these.", "The remaining notes are on the crystal's structure and ground state.", "Its volume ends 11% smaller and its cell's a ends 8% shorter than in the measured structure from which it began. The calculation leaves out thermal and zero-point expansion."]}, "run_times": {"this_property": ["r²SCAN+rVV10 single point with band energies, 7 runs (36 atoms, 36 k-points): from 5 s (bands at 1 k-point) to 23 s (bands at 320 k-points) on 16 vCPUs (AMD EPYC), summing to 90 s.", "BoltzTraP2, band interpolation and Boltzmann transport (36 atoms, 6 bands, 666 irreducible k-points): 20 s on 4 vCPUs (Intel Xeon).", "Together these used 25 vCPU-minutes."]}}